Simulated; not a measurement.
{"formula": "NaAuGeTe3", "space_group": "P2_1/m", "property": "orbital make-up of the electronic states", "method": {"name": "r²SCAN+rVV10, with Löwdin's projections of the states", "program": "our DFT code", "known_error": "In our tests on 61 crystals, our DFT code and VASP agreed within 0.05 eV on a centre and 1 point on a share nine times in ten, but another choice of orbitals often changes a share by 10 to 60% of itself, and typically moves a centre by 0.1 eV, or by 0.3 for an early metal's d and 0.7 for a metal's p."}, "notes": ["Our DFT code projects the states on free atoms' orbitals, made orthogonal by Löwdin's method, and our own script averages over energy, so counts and shares are approximate.", "A shell's centre is the mean energy of the middle 80% of its filled states, over all its element's atoms, and its marks are the means around their 10% and 90% points. Its count includes its share of the bonds, so a formally empty shell has one too.", "Energies are from the Fermi level, and states are counted down to −12 eV, or −17 for Ge 4s, Ge 4p, Te 5s and Te 5p. A shell may have gaps between its marks, so its centre is a mean and needn't be a level. Weight in a distant band can pull a mark far out, and the centre too.", "Densities of states are of both spins, and are converged to about 5%, except beside narrow peaks and in dips. Those at the Fermi level are averaged over about 0.1 eV, so beside a steep edge they take in its tail.", "The rest of the states lies in shells that aren't named, such as most elements' outer s, or in no orbital, as between the atoms. Most metals' empty p shells aren't projected on, so their neighbours' counts and shares take in part of that weight.", "These states are calculated without spin–orbit coupling, which would split Au 5d and Te 5p."], "caution": "The crystal's structure or ground state is in some doubt; see the notes after the results.", "values": {"filled_shells": {"Au 5d": {"electrons_per_atom": 9.5, "centre_eV": -5.11, "lower_mark_eV": -6.3, "upper_mark_eV": -3.6}, "Ge 4s": {"electrons_per_atom": 1.7, "centre_eV": -7.85, "lower_mark_eV": -12.3, "upper_mark_eV": -1.8}, "Ge 4p": {"electrons_per_atom": 2.3, "centre_eV": null, "lower_mark_eV": null, "upper_mark_eV": -1.4}, "Te 5s": {"electrons_per_atom": 1.8, "centre_eV": -11.49, "lower_mark_eV": -12.8, "upper_mark_eV": -6.9}, "Te 5p": {"electrons_per_atom": 4.4, "centre_eV": -2.9, "lower_mark_eV": -6.2, "upper_mark_eV": -1.1}}, "states_at_the_fermi_level_per_eV_per_atom": 0.18, "mean_states_per_eV_per_atom_in_ranges_from_the_fermi_level": {"−1.5 to 0 eV": 0.38, "−0.3 to 0 eV": 0.1, "0 to 0.3 eV": 0.28, "0 to 1.5 eV": 0.29}, "shares_at_the_fermi_level_percent": {"Te 5p": 72, "Au 5d": 14, "Te 5s": 4, "Ge 4s": 3, "Ge 4p": 2, "the rest": 5}, "states_at_the_fermi_level_per_eV_per_atom_of_its_element": {"Au 5d": 0.14, "Ge 4s": 0.035, "Ge 4p": 0.024, "Te 5s": 0.015, "Te 5p": 0.25}}, "structure": {"cell": {"a": 9.099, "b": 4.035, "c": 9.882, "beta": 103.29}, "sites": [["Na", "2e", 0.012, 0.25, 0.259], ["Au", "2e", 0.3597, 0.25, 0.1426], ["Ge", "2e", 0.3875, 0.25, 0.5138], ["Te", "2e", 0.4415, 0.25, 0.7948], ["Te", "2e", 0.8187, 0.25, 0.4908], ["Te", "2e", 0.8352, 0.25, 0.9373]], "relaxed_in": "r²SCAN+rVV10", "starting_structure": "a calculated one from the Alexandria database"}, "ground_state": {"method": "r²SCAN+rVV10", "program": "our DFT code", "energy_above_hull_meV_per_atom": 52, "magnetic_order": "none"}, "notes_on_the_results": {"notes": ["Part of Ge 4p lies far down, among the s bands, which pull its lower mark down to −10.7 eV, and can pull its centre too, which comes out at −4.02 eV, so neither is given as a value.", "Within 1.5 eV of the Fermi level the density of states, per eV and atom and averaged over about 0.1 eV, is highest (0.83) at −1.30 eV. Within 1.5 eV of the Fermi level it is lowest (0.094) at −0.15 eV.", "The remaining notes are on the crystal's structure and ground state.", "The ground state's bands, in r²SCAN+rVV10, touch or overlap only slightly, and that functional can close a real gap."]}, "run_times": {"this_property": ["Our DFT code, r²SCAN+rVV10 single point with density of states (12 atoms, 144 k-points, 896-point k-mesh for the density of states): 2.4 min on 16 vCPUs (Intel Xeon)."]}}